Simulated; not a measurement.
{"formula": "C16H18N4O4", "space_group": "P-1", "property": "band gap", "method": {"name": "HSE06, without phonons or spin–orbit coupling, but for the values that name the coupling", "program": "dft", "known_error": ""}, "notes": ["HSE06's band edges were sought on its k-mesh, at points where the ground state's bands lie at or near their edges, and where its own levels pointed to a narrower gap. So a place that symmetry doesn't fix is usually taken from those bands, and is only rough.", "Coordinates of k are in the reciprocal axes of the conventional cell."], "values": {"band_gap_eV": 3.12, "gap_type": "indirect", "valence_top_at": "near k = (0.2, 0.13, −0.2)", "conduction_bottom_at": "zone-boundary point k = (0, 0.5, 0)", "least_direct_gap_eV": 3.16, "least_direct_gap_at": "zone-boundary point k = (0, 0.5, 0)", "band_gap_with_spin_orbit_eV": 3.12}, "structure": {"cell": {"a": 5.083, "b": 6.973, "c": 11.291, "alpha": 99.08, "beta": 104.75, "gamma": 101.66}, "sites": [["C", "2i", 0.0606, 0.3612, 0.2069], ["C", "2i", 0.1838, 0.0613, 0.1787], ["C", "2i", 0.1988, 0.4298, 0.124], ["C", "2i", 0.2535, 0.1621, 0.6319], ["C", "2i", 0.3226, 0.1169, 0.0929], ["C", "2i", 0.328, 0.3051, 0.0644], ["C", "2i", 0.3959, 0.4547, 0.5324], ["C", "2i", 0.4293, 0.2512, 0.5559], ["H", "2i", 0.047, 0.5455, 0.7466], ["H", "2i", 0.1213, 0.9135, 0.6791], ["H", "2i", 0.172, 0.9156, 0.2025], ["H", "2i", 0.2017, 0.5785, 0.1064], ["H", "2i", 0.1805, 0.439, 0.4748], ["H", "2i", 0.3508, 0.7397, 0.3945], ["H", "2i", 0.3844, 0.1425, 0.4677], ["H", "2i", 0.4281, 0.3461, -0.0051], ["H", "2i", 0.4224, 0.5573, 0.6211], ["O", "2i", 0.145, 0.2569, 0.6978], ["O", "2i", 0.2341, 0.9676, 0.6227], ["N", "2i", 0.0535, 0.18, 0.233], ["N", "2i", 0.4392, 0.9726, 0.0388]], "relaxed_in": "r²SCAN+rVV10", "starting_structure": "a measured one from the Crystallography Open Database"}, "ground_state": {"method": "r²SCAN+rVV10", "program": "dft", "energy_above_hull_meV_per_atom": 216, "band_gap_eV": 1.92, "magnetic_order": "none"}, "notes_on_the_results": {"notes": ["Spin–orbit coupling doesn't change the gap in r²SCAN on this structure, and so is taken not to change HSE06's.", "The remaining notes are on the crystal's structure and ground state.", "Its volume ends 6% smaller than in the measured structure from which it began. The calculation leaves out thermal and zero-point expansion."]}, "run_times": {"this_property": ["HSE06 single point with band energies (42 atoms, 30 k-points, bands at 6 k-points): 57 s on 16 vCPUs (Intel Xeon).", "r²SCAN single point, 2 runs (42 atoms): 4 s (30 k-points) and 10 s (120 k-points) on 16 vCPUs.", "r²SCAN single point with band energies, 2 runs (42 atoms, 30 k-points): 5 s (bands at 33 k-points) and 11 s (bands at 112 k-points) on 16 vCPUs (Intel Xeon).", "r²SCAN+SOC single point with band energies (42 atoms, 30 k-points, with a search for the band edges over many further k-points): 12 s on 16 vCPUs (AMD EPYC).", "Together these used 26 vCPU-minutes.", "Of these, the runs added for a study of the band edges with spin–orbit coupling (methods run: r²SCAN, r²SCAN+SOC) used 11 vCPU-minutes.", "A calculation may also rest on runs that weren't added for it."]}}